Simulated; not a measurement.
{"formula": "AgCrF4", "space_group": "Pmna", "property": "magnetocrystalline anisotropy and orbital moments", "method": {"name": "r²SCAN with spin–orbit coupling, in the projected form, by second variation, without the spins' canting", "program": "dft", "known_error": "On insulators with first-row d³ or high-spin d⁵ ions in our tests, it missed the measured anisotropy by up to 0.35 meV per magnetic atom. On eight of those in the DFT code, second variation missed by up to 0.13 meV, which was half of that crystal's measured value, and gave the wrong sign for one with a tiny anisotropy. r²SCAN has no unique form for spins that can tilt. On 60 random magnets with small cells, in the DFT code but with older PAW data and coarser k-meshes, the spin–orbit part in its multicollinear form, which we trust less, differed from the projected form's by a median of 21%, and had the other sign for 6."}, "notes": ["These values belong to the calculated collinear order, which may well not be the real one, and another order would have others.", "In the calculated order, spins are opposed in all of the Cr–Cr pairs at 3.66 Å and in none at 5.07 Å. The real crystal's pattern can be another.", "The anisotropy is for 0 K, and includes the dipolar energy. We haven't tested the orbital moments against measurements.", "An element's sites are numbered as they come in the structure.", "The remaining notes are on the crystal's structure and ground state.", "In our tests on five chlorides and bromides, the gap in r²SCAN with a U was up to 1.5 eV too narrow. We have tested no fluoride, whose gap may be several eV too narrow.", "r²SCAN+U can choose the wrong magnetic order, or give one to a crystal that really has none."], "caution": "Some of these results are doubtful; see the notes after them.", "values": {"anisotropy_constant_MJ_per_m3": 0.014, "anisotropy_energy_meV_per_magnetic_atom": 0.0068, "easy_axis": "b", "hard_axis": "c", "direction_is_clear_of_the_known_error": false, "orbital_moments_μB": {"spins along b": {"Cr": -0.027}, "spins along a": {"Cr": -0.026}}}, "structure": {"cell": {"a": 5.291, "b": 5.898, "c": 5.066}, "sites": [["Ag", "2a", 0, 0, 0], ["Cr", "2c", 0.5, 0.5, 0], ["F", "4g", 0.25, 0.3963, 0.25], ["F", "4h", 0, 0.2053, 0.638]], "relaxed_in": "r²SCAN+U (U = 1 eV on Cr)", "starting_structure": "a calculated one from the Open Quantum Materials Database"}, "ground_state": {"method": "r²SCAN+U", "program": "dft", "energy_above_hull_meV_per_atom": 31, "magnetic_order": "antiferromagnetic"}, "notes_on_the_results": {"notes": ["Spin–orbit coupling is added to the collinear state by second variation. In r²SCAN the spin moments within atomic spheres are Cr ±2.35, F2 ±0.03 μB. This calculation leaves out the U, so its moments and gap differ from the ground state's. Without spin–orbit coupling, and on a rough k-mesh, the gap is about 2.6 eV.", "The easiest direction comes out as b. Spins along a cost 0.0068 meV per magnetic atom more, and along c, the hardest, 0.0326. The barrier between the first two is K = 0.0138 MJ/m³. K is less than semilocal functionals usually miss by in an insulator, so which direction is easier isn't settled.", "In meV per magnetic atom, the energy along a less that along b is made of −0.0194 from spin–orbit coupling in second variation and +0.0262 from the dipolar fields between the atoms (without a sample's shape). Half the change in each element's spin–orbit energy is Ag −0.0008, Cr −0.0132, F −0.0049. That splits what two elements cause together equally between them, and would add up to the first part if second order were exact.", "Orbital moments are means over a site's atoms, projected on orthogonalised (Löwdin) atomic orbitals, in second variation, and positive where parallel to the atom's spin.", "The dipolar part is summed over the spin density of the run without spin–orbit coupling. It leaves out each atom's field on itself, taking an atom to be all the points that lie nearest to it. With touching spheres as the atoms, it would be +0.0215 meV per magnetic atom, in place of +0.0262.", "In its projected form, r²SCAN sees the spin density only along the direction that is being tested, so a tilt of the spins away from that direction has no exchange field. Symmetry lets the spins cant when they lie along some of these directions. The projected form leaves out the energy of that canting, which can exceed the whole anisotropy, and reverse its sign. Second variation in the multicollinear form, which includes canting but can also give an ion a false anisotropy, above all one of spin ½, would make the whole energy along a less that along b +0.0138 meV per magnetic atom, in place of +0.0068.", "The finest k-mesh has 512 points, with a smearing of 0.05 eV. The directions are compared by their free energies at that smearing. The PAW data and the cutoff, of 627 eV, are the defaults of the DFT code."]}, "run_times": {"this_property": ["r²SCAN single point (12 atoms, 64 k-points, spin-polarised): 18 s on 4 vCPUs (Intel Xeon).", "NumPy and SciPy, dipolar sum over the spin density: 7 s on 4 vCPUs (Intel Xeon).", "r²SCAN single point with force-theorem magnetic anisotropy, continued from the converged state, 3 runs (12 atoms, 64 k-points, spin-polarised): from 37 s to 2.5 min (512-point k-mesh for the non-self-consistent bands) on 4 vCPUs (Intel Xeon), summing to 5.0 min.", "Together these used 22 vCPU-minutes."]}}